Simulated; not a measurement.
{"formula": "CrFeAlB2", "space_group": "Amm2", "property": "magnetic moments under pressure", "method": {"name": "r²SCAN, from cells of slightly less and more volume with the shape and atoms relaxed, at 0 K", "program": "dft", "known_error": "In our tests of r²SCAN on three strongly magnetic metals, the net moment's fall with pressure was within 12% of the measured one in two of them, but three times too small in YFe₂, and in 29 crystals whose d ln m/d ln V was 1 or more, another meta-GGA found no magnetic order in half, and typically differed by a factor of two in the rest."}, "notes": ["The remaining notes are on the crystal's structure and ground state.", "r²SCAN puts the magnetic metals Cr, Fe and Co too low in energy beside many of their compounds, so one that has been made can seem unstable, most of all where that element is among its competing phases.", "r²SCAN can give a metal moments that are too large, or that the real one lacks, and can choose the wrong order."], "structure": {"cell": {"a": 2.926, "b": 2.884, "c": 10.928}, "sites": [["Cr", "2a", 0, 0, 0], ["Fe", "2a", 0, 0, 0.2969], ["Al", "2b", 0.5, 0, 0.6506], ["B", "2b", 0.5, 0, 0.4446], ["B", "2b", 0.5, 0, 0.8553]], "relaxed_in": "r²SCAN", "starting_structure": "a calculated one from the Open Quantum Materials Database"}, "values": {"log_moment_slope_with_log_volume": 2.72, "hydrostatic_bulk_modulus_GPa": 217}, "ground_state": {"method": "r²SCAN", "program": "dft", "energy_above_hull_meV_per_atom": 16, "magnetic_order": "ferrimagnetic"}, "notes_on_the_results": {"notes": ["With 2% less and more volume (steps of 0.02 in ln V), and the shape and atoms relaxed, in the same magnetic order, the pressure changes by +4.53 and −4.14 GPa, which is a bulk modulus of 217 GPa. Each 1% of volume changes a by 0.35%, b by 0.27% and c by 0.38%.", "The integral of the spin density's size, which is 0.46 μB per atom, changes by −5.38% when squeezed and by +5.52% when stretched, so d ln m/d ln V is 2.72. The net moment changes by −0.003 and +0.001 μB per formula unit."]}, "run_times": {"this_property": ["r²SCAN relaxation in a fixed cell, 8 runs (5 atoms, 1,944 k-points, spin-polarised): from 14 s (3 steps) to 25 s (4 steps) on 16 vCPUs (AMD EPYC), summing to 2.5 min."]}}